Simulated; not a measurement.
{"formula": "CsK2TaO4", "space_group": "I-42m", "property": "spin–orbit splittings at the band edges", "method": {"name": "r²SCAN with spin–orbit coupling", "program": "dft", "known_error": "In our tests on 11 semiconductors with no atom heavier than tellurium, r²SCAN's split-off energies were typically 5% under the measured ones (in Carrier and Wei, arXiv:cond-mat/0403409), while its gaps are usually too narrow, and its spin splittings have had only one test against measurement (Sakano et al., arXiv:1205.3005)."}, "notes": ["The bands, and so the gap, were made self-consistent with spin–orbit coupling, with no atom moved.", "The remaining notes are on the crystal's structure and ground state.", "In a wide-gap oxide of Ti, V, Nb, Ta, Mo or W, the gap in r²SCAN is typically 0 to 15% below the measured edge of absorption, by our tests."], "values": {"r²SCAN_gap_without_the_coupling_eV": 4.43, "r²SCAN_gap_with_the_coupling_eV": 4.42, "valence_top_at": "Γ", "conduction_bottom_at": "Γ", "valence_spin_splitting_meV": 0, "valence_spin_splitting_coefficient_α_eV_Å": "under 0.05", "conduction_spin_splitting_meV": 0, "conduction_spin_splitting_coefficient_α_eV_Å": "under 0.05"}, "structure": {"cell": {"a": 6.531, "c": 8.086}, "sites": [["Cs", "2a", 0, 0, 0], ["K", "4d", 0, 0.5, 0.25], ["Ta", "2b", 0, 0, 0.5], ["O", "8i", 0.1657, 0.1657, 0.3696]], "relaxed_in": "r²SCAN", "starting_structure": "a calculated one from the Alexandria database"}, "ground_state": {"method": "r²SCAN", "program": "dft", "energy_above_hull_meV_per_atom": 6, "magnetic_order": "none"}, "notes_on_the_results": {"notes": ["Without the coupling, the valence edge at Γ has three levels within 273 meV. With it, the second pair of levels there lies 27 meV lower than the first, and the third 287 meV lower. The closest fit to one threefold level has a split-off energy of 42 meV. That doesn't count as a value, since unrelated levels can fit so small an energy by chance.", "Without the coupling, the conduction edge isn't a threefold level that lies clear of the other bands, so it gets no split-off energy.", "Spins at the valence edge: the band's two branches lie within 1 meV of each other. Near Γ they have no splitting that is linear in k, or one with a coefficient under 0.05 eV Å.", "Spins at the conduction edge: the band's two branches lie within 1 meV of each other. Near Γ they have no splitting that is linear in k, or one with a coefficient under 0.05 eV Å. The fit gives about 0.015, which is too small to be resolved here."]}, "run_times": {"this_property": ["r²SCAN+SOC single point with band energies (8 atoms, 75 k-points, with a search for the band edges over many further k-points): 16 s on 16 vCPUs (Intel Xeon)."]}}